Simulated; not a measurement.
{"material": "amorphous SiO₂/largely crystalline HfO₂ with an oxide layer of 75% Zr and 25% Ti", "family": "dipole layers between amorphous silica and largely crystalline hafnia", "design": {"dopant": "Zr", "codopant": "Ti", "share": 25}, "added_cations_1e14_per_cm2": {"Ti": 1.81, "Zr": 5.44}, "method": "Learned potentials made this structure. NEP89 quenched the two films, and PET-MAD relaxed them, and then, with every mass set to 25 u, melted the middle of the stack at 5000 K, held it at 3200 K for 4.5 ps, cooled it to 1400 K in 9 ps and then to 100 K, and relaxed it. r²SCAN at 500 eV (PAW, Γ point, dipole correction) then relaxed it for up to 12 steps, towards 0.12 eV/Å. Atoms tagged 0 stayed where the potentials put them, and those tagged 2 moved as one body. The undoped stacks' and crystalline oxides' values were calculated beforehand in the DFT code, with the same PAW files. A threshold shift is the vacuum step of a blank, which is the same stack with a layer of HfO₂, less this stack's.", "check_against_measurements": "This method missed its check: for six elements, differences between mean shifts were 0.32 V off, where 0.25 was allowed and predicting no change gives 0.44. That supports a large change's direction, and not its size. The other quantities are unchecked. Measured with Ti alone, in other stacks: about +0.25 V for 1 nm of its oxide (Maeng et al., Applied Physics Letters 96, 082905, 2010). No measured shift was compared for Zr.", "limits": "There is no silicon channel, gate metal or fixed charge, and the layer was put at the interface by hand. The potentials have no explicit long-range electrostatics. PET-MAD's energies favour large dipoles more than r²SCAN's do, so it probably exaggerates differences between layers. The slab's free faces can set its gap. The melt's height is fixed by an assumed volume for each oxide, which the added thickness mostly repeats.", "note": "This is one small glass. Its step scatters from glass to glass by 0.6 to 1.2 V, depending on the layer, so only the mean of many is a prediction. A state's shares are as the DFT code divides it among the atoms, and another division would give other shares.", "zero_of_the_shifts": "The blank only adds HfO₂ to HfO₂, which should shift nothing, yet its vacuum step lies 0.26 ± 0.05 V from that of the stack with no layer, for an unknown cause. So the zero of these shifts is unsure by about that much, and those from the blank were mostly more negative than the measured ones. This layer's mean shift is negative from the blank and positive from the stack with no layer, so the calculation doesn't show which way it moves a threshold.", "threshold_shift_of_all_cells_V": {"mean": -0.047, "standard_error": 0.061, "cells": 127, "mean_from_the_stack_with_no_layer": 0.218}, "r2SCAN": {"vacuum_step_hafnia_less_silica_eV": -1.318, "slab_gap_eV": 3.439, "highest_filled_state_shares": {"O": 0.95, "Si": 0.0, "Hf": 0.04, "Zr": 0.0, "Ti": 0.0}, "lowest_empty_state_shares": {"O": 0.19, "Si": 0.02, "Hf": 0.0, "Zr": 0.0, "Ti": 0.79}, "threshold_shift_V": -0.105, "largest_force_left_eV_per_angstrom": 0.074, "dopants": {"Ti": {"effective_coordination_number": 4.35, "oxygen_bond_angstrom": 1.901, "share_of_its_oxygens_on_Si": 0.3, "share_of_its_oxygens_on_Hf": 0.3}, "Zr": {"effective_coordination_number": 5.41, "oxygen_bond_angstrom": 2.087, "share_of_its_oxygens_on_Si": 0.22, "share_of_its_oxygens_on_Hf": 0.63}}, "Si_O_Si_bridges": 43, "oxygens_on_one_Si": 10, "O_O_bonds": 0}, "structure_from_the_learned_potentials": {"cell_angstrom": [10.5, 10.5, 29.0], "elements": "O O Si O O O O O O Si Si O Si Si Si O O O Si O O O Si O O O Si Si O O Si O O O Si O Si O O Si O O O O O Si O Si O Si Si O O Si Si Si O O O O O Si O O O O Si Si O O O O Hf Hf O Hf O O Hf O Hf O O Hf Hf O Hf O Hf O O O O O O Hf O O O O O Hf O Hf O O Hf Hf O O Hf O O O O O O O O O Hf O O O O Hf O O Hf Hf Hf O O Hf O Hf Hf O O O O O Hf O O O O O O O Zr O O O O Zr O Zr Zr Zr Ti O Zr O O O Ti O", "tags": "100001000111110101000100000111101001000111011101100111001001000100101010111212121111222121222211111122111121212122212122121122121111222222221122111111111111111111111111", "positions_angstrom": [[5.102, 4.562, 10.071], [2.27, 1.735, 8.346], [4.449, 5.534, 6.149], [8.019, 7.15, 5.156], [8.524, 3.012, 6.381], [0.45, 4.597, 10.461], [5.318, 6.712, 5.408], [0.569, 9.319, 8.596], [6.514, 10.289, 7.646], [2.958, 0.804, 9.505], [4.909, 6.623, 13.58], [6.067, 9.077, 9.913], [0.369, 8.312, 11.649], [2.479, 8.424, 13.793], [6.81, 8.898, 8.464], [0.874, 0.856, 13.065], [5.598, 1.404, 5.783], [8.352, 8.978, 9.058], [6.651, 0.181, 6.048], [6.735, 7.722, 7.354], [9.37, 0.597, 7.8], [1.869, 8.488, 12.284], [8.494, 4.187, 7.493], [1.124, 5.967, 8.272], [9.398, 8.479, 6.847], [2.342, 7.92, 7.125], [1.857, 1.486, 6.758], [9.883, 3.392, 10.127], [4.222, 1.563, 10.224], [4.934, 5.157, 14.316], [0.608, 0.697, 11.482], [7.057, 4.287, 8.194], [4.978, 6.411, 11.953], [2.818, 5.676, 6.055], [5.484, 4.293, 8.538], [3.335, 4.363, 12.07], [4.62, 2.615, 6.281], [8.17, 0.663, 5.612], [8.886, 5.684, 7.077], [6.656, 9.971, 11.162], [1.258, 8.337, 14.846], [5.722, 7.841, 14.222], [1.88, 10.378, 6.527], [3.294, 6.966, 13.857], [10.458, 1.963, 10.671], [1.235, 5.926, 9.882], [4.791, 5.529, 7.744], [4.077, 5.359, 11.05], [5.298, 0.091, 11.998], [1.972, 9.331, 7.76], [1.638, 6.504, 6.805], [8.414, 3.407, 10.861], [1.042, 2.809, 17.751], [7.647, 2.222, 11.682], [9.27, 1.555, 6.477], [6.573, 7.714, 5.734], [1.383, 5.33, 18.177], [0.367, 1.914, 6.2], [4.869, 4.063, 5.549], [7.542, 0.796, 10.819], [4.868, 2.918, 7.883], [9.285, 6.987, 6.195], [3.149, 9.836, 8.752], [6.064, 2.614, 11.871], [9.59, 3.572, 8.521], [6.321, 9.27, 5.262], [4.755, 1.663, 11.768], [9.541, 9.507, 8.103], [2.051, 0.531, 10.786], [3.066, 2.214, 5.961], [2.829, 6.009, 10.226], [0.346, 6.641, 5.803], [4.748, 4.061, 19.715], [8.287, 4.015, 19.71], [3.098, 4.632, 16.06], [3.016, 0.55, 22.307], [6.471, 0.276, 20.228], [8.266, 9.641, 21.828], [4.734, 9.39, 19.723], [6.514, 7.236, 23.841], [9.888, 1.387, 18.229], [10.043, 2.923, 19.81], [1.015, 5.459, 14.319], [6.508, 1.48, 18.601], [10.015, 5.797, 22.318], [3.012, 4.423, 23.792], [8.269, 3.133, 23.414], [10.132, 6.057, 16.504], [4.767, 8.384, 23.412], [6.929, 3.528, 15.708], [1.267, 6.913, 22.026], [4.764, 1.668, 22.021], [4.766, 6.916, 22.023], [3.014, 9.674, 23.775], [10.027, 8.244, 19.973], [8.265, 9.322, 19.725], [8.098, 0.155, 18.247], [8.361, 2.022, 13.117], [9.898, 7.64, 12.732], [9.978, 0.254, 20.093], [10.014, 7.236, 23.841], [3.016, 5.796, 22.318], [2.996, 0.235, 20.11], [1.255, 4.004, 19.699], [4.71, 7.897, 18.2], [10.048, 5.47, 20.145], [6.515, 5.8, 22.315], [2.459, 1.125, 14.265], [10.02, 1.983, 23.834], [6.465, 2.95, 20.032], [8.266, 8.387, 23.413], [8.162, 2.64, 18.157], [8.271, 4.392, 21.835], [1.27, 1.667, 22.016], [1.261, 9.639, 21.828], [6.503, 5.506, 20.098], [6.518, 9.679, 23.784], [3.01, 8.217, 20.067], [4.771, 9.64, 21.829], [10.02, 4.425, 23.792], [1.254, 9.404, 19.717], [3.016, 1.98, 23.841], [6.49, 8.277, 19.952], [3.019, 5.472, 20.207], [4.761, 4.389, 21.835], [4.765, 3.132, 23.416], [5.076, 2.91, 17.824], [6.516, 4.426, 23.786], [5.151, 4.453, 16.365], [6.498, 6.789, 18.491], [3.006, 6.807, 18.648], [4.629, 5.4, 18.203], [8.264, 6.916, 22.024], [10.018, 0.548, 22.308], [6.516, 1.986, 23.837], [1.266, 8.383, 23.412], [6.516, 0.55, 22.309], [3.018, 7.233, 23.844], [10.015, 9.677, 23.783], [8.267, 1.667, 22.021], [1.317, 7.886, 18.215], [3.017, 2.943, 19.568], [1.268, 3.132, 23.414], [1.266, 4.388, 21.833], [8.267, 7.835, 18.195], [6.471, 5.94, 16.579], [3.508, 9.684, 14.02], [7.155, 9.178, 12.467], [0.507, 7.257, 10.427], [3.808, 1.918, 13.05], [10.249, 6.954, 14.535], [1.729, 3.022, 14.626], [10.315, 9.789, 11.225], [1.221, 0.246, 18.191], [9.497, 3.695, 15.671], [2.798, 4.594, 13.959], [8.368, 6.14, 14.684], [2.963, 1.357, 18.106], [8.228, 1.984, 15.106], [0.907, 4.264, 16.287], [5.873, 9.645, 13.758], [3.005, 1.199, 16.162], [10.036, 6.758, 18.525], [8.339, 5.307, 18.163], [4.795, 0.304, 18.239], [6.674, 0.315, 14.787], [8.229, 5.094, 16.083], [9.536, 1.108, 16.224]]}, "structure_after_r2SCAN": {"cell_angstrom": [10.5, 10.5, 29.0], "elements": "O O Si O O O O O O Si Si O Si Si Si O O O Si O O O Si O O O Si Si O O Si O O O Si O Si O O Si O O O O O Si O Si O Si Si O O Si Si Si O O O O O Si O O O O Si Si O O O O Hf Hf O Hf O O Hf O Hf O O Hf Hf O Hf O Hf O O O O O O Hf O O O O O Hf O Hf O O Hf Hf O O Hf O O O O O O O O O Hf O O O O Hf O O Hf Hf Hf O O Hf O Hf Hf O O O O O Hf O O O O O O O Zr O O O O Zr O Zr Zr Zr Ti O Zr O O O Ti O", "tags": "100001000111110101000100000111101001000111011101100111001001000100101010111212121111222121222211111122111121212122212122121122121111222222221122111111111111111111111111", "positions_angstrom": [[5.054, 4.512, 10.06], [2.27, 1.735, 8.346], [4.449, 5.534, 6.149], [8.019, 7.15, 5.156], [8.524, 3.012, 6.381], [0.396, 4.476, 10.476], [5.318, 6.712, 5.408], [0.569, 9.319, 8.596], [6.514, 10.289, 7.646], [2.891, 0.776, 9.514], [4.686, 6.373, 13.579], [5.997, 8.976, 9.873], [0.145, 8.153, 11.599], [2.246, 8.151, 13.73], [6.81, 8.898, 8.464], [0.658, 0.6, 12.979], [5.598, 1.404, 5.783], [8.343, 8.986, 9.051], [6.651, 0.181, 6.048], [6.735, 7.722, 7.354], [9.37, 0.597, 7.8], [1.648, 8.286, 12.229], [8.494, 4.187, 7.493], [1.124, 5.967, 8.272], [9.398, 8.479, 6.847], [2.342, 7.92, 7.125], [1.857, 1.486, 6.758], [9.81, 3.29, 10.121], [4.11, 1.558, 10.257], [4.659, 4.875, 14.233], [0.462, 0.528, 11.384], [7.057, 4.287, 8.194], [4.825, 6.257, 11.96], [2.818, 5.676, 6.055], [5.484, 4.293, 8.538], [3.216, 4.142, 11.958], [4.62, 2.615, 6.281], [8.17, 0.663, 5.612], [8.886, 5.684, 7.077], [6.482, 9.847, 11.168], [1.028, 8.019, 14.775], [5.474, 7.598, 14.248], [1.88, 10.378, 6.527], [3.058, 6.698, 13.795], [10.361, 1.829, 10.595], [1.136, 5.829, 9.874], [4.791, 5.529, 7.744], [3.959, 5.221, 11.024], [5.119, -0.024, 11.961], [1.972, 9.331, 7.76], [1.638, 6.504, 6.805], [8.328, 3.252, 10.845], [0.678, 2.29, 17.552], [7.532, 2.071, 11.654], [9.27, 1.555, 6.477], [6.573, 7.714, 5.734], [1.006, 4.774, 17.996], [0.367, 1.914, 6.2], [4.869, 4.063, 5.549], [7.384, 0.652, 10.803], [4.868, 2.918, 7.883], [9.285, 6.987, 6.195], [3.149, 9.836, 8.752], [5.966, 2.503, 11.899], [9.59, 3.572, 8.521], [6.321, 9.27, 5.262], [4.645, 1.577, 11.792], [9.541, 9.507, 8.103], [1.947, 0.424, 10.755], [3.066, 2.214, 5.961], [2.714, 5.937, 10.264], [0.346, 6.641, 5.803], [4.402, 3.445, 19.511], [7.914, 3.399, 19.491], [2.798, 4.267, 15.909], [2.635, -0.127, 22.104], [6.101, -0.354, 20.0], [7.885, 8.965, 21.625], [4.36, 8.79, 19.515], [6.134, 6.56, 23.639], [9.531, 0.801, 18.035], [9.664, 2.298, 19.602], [0.725, 5.164, 14.134], [6.139, 0.877, 18.372], [9.634, 5.121, 22.115], [2.631, 3.747, 23.589], [7.888, 2.456, 23.212], [9.796, 5.626, 16.32], [4.386, 7.708, 23.21], [6.62, 3.148, 15.509], [0.886, 6.237, 21.823], [4.383, 0.992, 21.819], [4.385, 6.239, 21.821], [2.633, 8.997, 23.572], [9.656, 7.623, 19.804], [7.894, 8.727, 19.521], [7.749, -0.429, 18.036], [8.23, 1.751, 13.066], [9.653, 7.512, 12.686], [9.602, -0.382, 19.893], [9.633, 6.559, 23.638], [2.635, 5.12, 22.116], [2.621, -0.395, 19.915], [0.875, 3.403, 19.49], [4.34, 7.33, 18.007], [9.684, 4.828, 19.952], [6.134, 5.123, 22.112], [2.26, 0.857, 14.112], [9.639, 1.307, 23.632], [6.108, 2.307, 19.828], [7.885, 7.711, 23.21], [7.784, 2.059, 17.9], [7.89, 3.715, 21.632], [0.889, 0.991, 21.813], [0.88, 8.963, 21.625], [6.152, 4.86, 19.908], [6.137, 9.003, 23.582], [2.642, 7.595, 19.882], [4.39, 8.964, 21.626], [9.64, 3.749, 23.59], [0.879, 8.79, 19.516], [2.635, 1.303, 23.639], [6.113, 7.663, 19.785], [2.647, 4.844, 19.993], [4.38, 3.713, 21.633], [4.384, 2.456, 23.214], [4.756, 2.38, 17.617], [6.135, 3.75, 23.584], [4.85, 3.994, 16.204], [6.134, 6.216, 18.348], [2.644, 6.218, 18.459], [4.327, 4.852, 18.048], [7.883, 6.24, 21.821], [9.637, -0.128, 22.106], [6.135, 1.31, 23.635], [0.885, 7.707, 23.21], [6.135, -0.126, 22.107], [2.637, 6.557, 23.641], [9.634, 9.001, 23.58], [7.886, 0.991, 21.819], [0.953, 7.31, 18.031], [2.655, 2.34, 19.374], [0.888, 2.456, 23.211], [0.885, 3.712, 21.63], [7.899, 7.26, 18.022], [6.155, 5.501, 16.398], [3.304, 9.407, 13.913], [6.899, 8.993, 12.463], [0.292, 7.103, 10.382], [3.685, 1.783, 13.077], [9.984, 6.659, 14.434], [1.46, 2.725, 14.448], [10.158, 9.635, 11.112], [0.854, -0.322, 18.009], [9.182, 3.27, 15.525], [2.533, 4.329, 13.82], [8.104, 5.756, 14.472], [2.582, 0.783, 17.958], [7.948, 1.588, 15.024], [0.581, 3.787, 16.107], [5.568, 9.385, 13.729], [2.652, 0.806, 16.011], [9.665, 6.171, 18.364], [7.998, 4.734, 17.972], [4.407, -0.263, 18.039], [6.327, 0.057, 14.786], [7.903, 4.707, 15.865], [9.265, 0.605, 16.036]]}, "run_times": ["melt and quench of 2 cells with the learned potential PET-MAD, 64 runs (168 atoms): 2,771 to 4,837 s each on 4 vCPUs (AMD EPYC, Intel Xeon).", "r²SCAN relaxation, 128 runs (168 atoms): 106 to 725 s each on 16 vCPUs (AMD EPYC, Intel Xeon).", "HSE06 single point, 4 runs (168 atoms): 511 to 561 s each on 16 vCPUs (AMD EPYC)."]}